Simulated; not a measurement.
{"formula": "Sr6YGa(BO3)6", "space_group": "R-3", "property": "Seebeck coefficient against doping and temperature", "of": {"carriers": "electrons"}, "method": {"name": "Boltzmann equation at a constant relaxation time, on HSE06's bands with spin–orbit coupling, as our own script fitted them to its levels and r²SCAN's", "program": "The DFT code and BoltzTraP2 26.3.1", "known_error": "In our only tests with gaps over 1 eV in r²SCAN, on three oxides and TiCoSb, whose gaps reach 2.2 eV, it fell short of all 14 measured coefficients, typically by a third."}, "notes": ["BoltzTraP2 interpolated the bands from 88 k-points that symmetry leaves distinct, and misses further points near the edges by about 3 meV.", "Each mass is that of one parabolic band with as many electrons and the same conductivity or Seebeck coefficient.", "The values without an axis are for grains of all orientations side by side.", "While one sign of carrier conducts, the coefficient depends on how the relaxation time changes with energy, and not on its length. The second set of values has scattering in proportion to the density of states, which in doped crystals missed measurements by more, nearly always falling short, and sometimes had the wrong sign.", "The highest power factor is sought among the dopings of 10¹⁷ to 10²¹ per cm³ that give the coefficient the carriers' own sign, and leave the Fermi level within 0.5 eV of the gap.", "Doping only moves the Fermi level in the static crystal's bands, which is crude at 10²¹ per cm³. Phonon drag and polarons are left out, and whether the crystal can be so doped or so heated isn't calculated.", "The remaining notes are on the crystal's structure and ground state.", "The gap in r²SCAN is typically 20 to 30% too narrow, by our tests."], "caution": "Some of these results are doubtful; see the notes after them.", "values": {"net_doping_per_cm3": [1e+18, 1e+19, 1e+20, 1e+21], "seebeck_coefficient_microvolt_per_K": {"300 K": [-408, -217, -71, null], "600 K": [-498, -303, -128, null], "900 K": [-552, -355, -170, null]}, "seebeck_coefficient_with_scattering_by_density_of_states_microvolt_per_K": {"300 K": [-357, -172, -44, null], "600 K": [-448, -254, -88, null], "900 K": [-499, -303, -122, null]}, "seebeck_coefficient_by_axis_microvolt_per_K": {"a": {"300 K": [-408, -217, -71, null], "600 K": [-499, -303, -128, null], "900 K": [-552, -356, -171, null]}, "c": {"300 K": [-408, -216, -70, null], "600 K": [-498, -302, -127, null], "900 K": [-550, -354, -168, null]}}, "conductivity_over_relaxation_time_1e18_per_ohm_m_s": {"300 K": [0.053, 0.53, 5.0, null], "600 K": [0.051, 0.51, 4.9, null], "900 K": [0.049, 0.49, 4.7, null]}, "conductivity_over_relaxation_time_by_axis_1e18_per_ohm_m_s": {"a": {"300 K": [0.054, 0.53, 5.1, null], "600 K": [0.052, 0.52, 4.9, null], "900 K": [0.05, 0.49, 4.8, null]}, "c": {"300 K": [0.053, 0.53, 5.0, null], "600 K": [0.051, 0.51, 4.8, null], "900 K": [0.048, 0.48, 4.6, null]}}, "fermi_level_above_the_conduction_band_bottom_eV": {"300 K": [-0.06, 0.01, 0.14, null], "600 K": [-0.17, -0.04, 0.13, null], "900 K": [-0.31, -0.12, 0.1, null]}, "conductivity_mass_in_electron_masses": {"300 K": [0.53, 0.53, 0.56, null], "600 K": [0.55, 0.55, 0.57, null], "900 K": [0.57, 0.58, 0.6, null]}, "seebeck_mass_in_electron_masses": {"300 K": [0.51, 0.51, 0.52, null], "600 K": [0.52, 0.52, 0.53, null], "900 K": [0.52, 0.52, 0.53, null]}, "highest_power_factor_over_relaxation_time_1e10_W_per_m_K2_s": {"300 K": 2.9, "600 K": 8.0, "900 K": 14}, "doping_at_that_power_factor_per_cm3": {"300 K": 3e+19, "600 K": 9e+19, "900 K": 1e+20}, "seebeck_coefficient_at_that_power_factor_microvolt_per_K": {"300 K": -131, "600 K": -135, "900 K": -143}, "gap_of_these_bands_eV": 6.53}, "structure": {"cell": {"a": 12.189, "c": 9.134}, "sites": [["Sr", "18f", 0.0422, 0.4715, 0.305], ["Y", "3a", 0, 0, 0], ["Ga", "3b", 0, 0, 0.5], ["B", "18f", 0.057, 0.1919, 0.2419], ["O", "18f", 0.0071, 0.2629, 0.1913], ["O", "18f", 0.0323, 0.8714, 0.1511], ["O", "18f", 0.0433, 0.1563, 0.388]], "relaxed_in": "r²SCAN", "starting_structure": "a calculated one from the Materials Cloud three-dimensional crystals database, as copied in the data set Massive Atomic Diversity"}, "ground_state": {"method": "r²SCAN", "program": "dft", "energy_above_hull_meV_per_atom": 0, "magnetic_order": "none"}, "notes_on_the_results": {"notes": ["The bands are r²SCAN's, corrected by a fit to HSE06's own levels at 36 k-points. Near the edges the fit misses a point that is left out of it by about 2 meV, on average.", "The bands have a gap of 6.53 eV, against a gap of 5.42 eV in r²SCAN with spin–orbit coupling.", "Within 0.3 eV of their bottom, the conduction bands have minima at Γ (one valley).", "A null Seebeck coefficient at one doping is where the Fermi level would lie over 0.5 eV beyond the gap, which wasn't calculated."]}, "run_times": {"this_property": ["r²SCAN+SOC single point with band energies, 5 runs (32 atoms, 3×3×3 k-mesh): from 16 s (bands at 6 k-points) to 46 s (bands at 39 k-points) on 16 vCPUs (AMD EPYC), summing to 2.8 min.", "Gaussian-process model of a hybrid's correction to the bands, 3 runs: 1 to 2 s each on 4 vCPUs (AMD EPYC), summing to 5 s.", "HSE06+SOC single point with band energies, 5 runs (32 atoms, 3×3×3 k-mesh, bands at 6 k-points, light settings): 3.8 to 4.4 min each on 16 vCPUs (AMD EPYC), summing to 21 min.", "BoltzTraP2, band interpolation and Boltzmann transport (32 atoms, 20 bands, 88 irreducible k-points): 5 s on 4 vCPUs (AMD EPYC).", "BoltzTraP2, band interpolation and search for valleys (32 atoms, 20 bands, 88 irreducible k-points): 3 s on 4 vCPUs (AMD EPYC).", "Together these used 6.3 vCPU-hours."]}}